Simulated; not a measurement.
{"formula": "Ba3Sc2F12", "space_group": "P4/mbm", "property": "electronic permittivity and Born charges", "method": {"name": "HSE06 perturbation theory, with the ions held, on the structure from r²SCAN", "program": "dft", "known_error": "In our tests of HSE06 on 19 crystals without moments, the electronic permittivity was typically 2% from the measured one, and at worst 35% too low."}, "notes": ["The indices and the reflectance, at normal incidence, hold well below the gap and above the vibrations, and the polarisability is by Clausius and Mossotti's relation. A single permittivity is a mean over directions, and the single index and the reflectance follow from the mean electronic permittivity. The principal indices are listed lowest first, and the birefringence is their spread.", "Tensors have x along a and y in the plane of a and b, and a Born tensor is that of the atom at its site's listed position, with a row for each direction of the field. An element's sites are numbered in the structure's order.", "The structure's stability wasn't tested in HSE06.", "The remaining notes are on the crystal's structure and ground state.", "The gap of a halide in r²SCAN is typically 25 to 35% too narrow, by our tests."], "values": {"electronic_permittivity": 2.37, "refractive_index": 1.54, "principal_refractive_indices": [1.539, 1.541, 1.541], "birefringence": 0.002, "reflectance_below_the_gap": 0.045, "electronic_polarisability_Å3_per_formula_unit": 18.8, "electronic_permittivity_tensor": [[2.37, 0, 0], [0, 2.37, 0], [0, 0, 2.37]], "born_charges_e": [{"site": "Ba1", "mean": 2.65, "tensor": [[2.92, 0, 0], [0, 2.92, 0], [0, 0, 2.1]]}, {"site": "Ba2", "mean": 2.69, "tensor": [[2.53, 0.07, 0], [0.07, 2.53, 0], [0, 0, 3.01]]}, {"site": "Sc", "mean": 3.47, "tensor": [[3.53, 0.08, 0], [0.08, 3.53, 0], [0, 0, 3.36]]}, {"site": "F1", "mean": -1.23, "tensor": [[-1.28, 0.27, 0], [0.27, -1.28, 0], [0, 0, -1.12]]}, {"site": "F2", "mean": -1.24, "tensor": [[-1.24, -0.32, 0], [-0.32, -1.24, 0], [0, 0, -1.23]]}, {"site": "F3", "mean": -1.25, "tensor": [[-1.21, -0.14, 0.16], [-0.12, -1.29, 0.09], [0.16, 0.12, -1.27]]}]}, "structure": {"cell": {"a": 9.49, "c": 5.575}, "sites": [["Ba", "2a", 0, 0, 0], ["Ba", "4h", 0.1792, 0.6792, 0.5], ["Sc", "4g", 0.3681, 0.8681, 0], ["F", "4f", 0, 0.5, 0.2177], ["F", "4g", 0.2124, 0.7124, 0], ["F", "16l", 0.0567, 0.2298, 0.2527]], "relaxed_in": "r²SCAN", "starting_structure": "a calculated one from the Materials Cloud three-dimensional crystals database, as copied in the data set Massive Atomic Diversity"}, "ground_state": {"method": "r²SCAN", "program": "dft", "energy_above_hull_meV_per_atom": 0, "magnetic_order": "none"}, "run_times": {"this_property": ["HSE06 single point (34 atoms, 8 k-points): 21 s on 16 vCPUs (AMD EPYC).", "HSE06 DFPT permittivity and Born charges with their ground state (34 atoms, 8 k-points): 4.4 min on 32 vCPUs (AMD EPYC).", "Together these used 2.4 vCPU-hours."]}}